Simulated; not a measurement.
{"material": "monolayer antimonene on HfTe₂", "family": "contacts to monolayer semiconductors", "design": {"channel": "antimonene", "contact": "HfTe2", "face": null}, "system": "monolayer antimonene on HfTe₂", "channel": "antimonene", "contact": "HfTe₂", "contact_structure": "1T", "contact_face": "(0001)", "method": "One unstrained sheet on a slab of the contact, relaxed in r²SCAN+rVV10 by our DFT code, with 0.1 eV of Gaussian smearing, from a structure that the learned potential PET-MAD had chosen and relaxed. The free sheet's HSE06 band edges, with spin–orbit shifts from r²SCAN in VASP, are placed by the electrostatic potential at the sheet's innermost atoms. The values are the cells' weighted mean.", "check_against_measurements": {"summary": "Against published spectra of 18 monolayers on clean conductors (such as those of Bruix et al.), hole barriers were 0.20 eV off (root mean square, and 0.64 at worst), and the change from one channel to another 0.13 eV off, while three monolayer transistors' electron barriers (Xing et al. and Liu et al.) were 0.16 to 0.63 eV under the calculated ones. The change from one contact to another is much less sure: in those spectra it was 0.23 eV off, no better than predicting no change (0.20), and in devices, mostly of thicker flakes that were calculated as one sheet, it was 0.34 eV off against 0.42, a gain that rests on one laboratory's series, with only 5 of 14 large calculated changes measured at half their size or more. One more measured contact gave no result, as its relaxation didn't settle. A later comparison, with one spectrum each of MoSSe, WSSe, PtTe₂, phosphorene, arsenene and PbI₂ (such as that of Sakano et al.), was worse: their hole barriers were 0.38 eV off (0.73 for phosphorene), and a change of channel 0.41 eV, against 0.73 for predicting none. Beyond those, only the dichalcogenides of Mo and W, PtSe₂, InSe and GaSe were compared. The other properties, the metallic compounds and most of the other contacts weren't.", "properties": {"electron barrier": {"bar": "missed, with an error of 0.23 eV in a change of contact in spectra, against 0.20 for predicting no change, though it met the bar in devices and, over all the spectra, for a change of channel", "least_change_taken_as_resolved": "0.45 eV"}, "hole barrier": {"bar": "missed, with an error of 0.23 eV in a change of contact in spectra, against 0.20 for predicting no change, though it met the bar in devices and, over all the spectra, for a change of channel", "least_change_taken_as_resolved": "0.45 eV"}}, "failed": {"a barrier's change between two contacts, against spectra": "an error in a change of 0.23 eV, against a bar of 0.40 and 0.20 for predicting no change, though it beat that against devices"}}, "limits": "This is an ideal, clean and static contact to an undoped sheet, unlike a metal that is evaporated straight onto one. The free sheet's edges are moved rigidly, which leaves out the contact's screening of the gap and the mixing of their states. Barriers read from transistors can be far lower. Only pure Fe, Co and Ni have spin, and no charge density wave is looked for, though a contact's free top layer can relax into one. The sheet can shift one thin slab's work function by up to about 0.3 eV.", "definitions": "The electron barrier is the sheet's conduction edge less the Fermi level, and the hole barrier the Fermi level less its valence edge. The spacing is between the two facing planes of atoms. The work of separation parts the two without letting either relax.", "free_sheet": {"structure": "buckled honeycomb", "lattice_A": [4.071, 4.071], "ionisation_energy_eV": 4.9, "electron_affinity_eV": 3.431}, "values": {"electron_barrier_eV": 1.401, "hole_barrier_eV": 0.068, "work_function_of_slab_underside_eV": 4.876, "vacuum_level_change_on_adding_sheet_eV": -0.031, "rigid_work_of_separation_J_per_m2": 0.236, "spacing_between_outer_planes_A": 3.554}, "cells": [{"contact_thickness": "2 layers", "contact_strains": [0.0239, 0.0239], "area_A2": 14.35, "weight": 0.405, "values": {"electron_barrier_eV": 1.542, "hole_barrier_eV": -0.073, "work_function_of_slab_underside_eV": 4.933, "vacuum_level_change_on_adding_sheet_eV": 0.053, "rigid_work_of_separation_J_per_m2": 0.248, "spacing_between_outer_planes_A": 3.408}, "largest_force_eV_per_A": 0.002, "structure_from_learned_potential": {"cell_A": [[4.071, 0.0, 0.0], [-2.035, 3.525, 0.0], [0.0, 0.0, 29.207]], "symbols": ["Sb", "Sb", "Te", "Hf", "Te", "Te", "Hf", "Te"], "positions_A": [[2.034, 1.196, 20.556], [4.069, 2.372, 22.207], [0.012, 0.012, 17.22], [2.05, 1.179, 15.512], [0.015, 2.358, 13.82], [0.0, 0.0, 10.405], [2.035, 1.175, 8.705], [0.0, 2.35, 7.0]]}, "structure_after_dft": {"cell_A": [[4.071, 0.0, 0.0], [-2.035, 3.525, 0.0], [0.0, 0.0, 29.207]], "symbols": ["Sb", "Sb", "Te", "Hf", "Te", "Te", "Hf", "Te"], "positions_A": [[2.035, 1.187, 20.568], [4.07, 2.362, 22.192], [0.004, 0.006, 17.16], [2.039, 1.181, 15.45], [0.004, 2.356, 13.752], [0.0, 0.0, 10.469], [2.035, 1.175, 8.768], [0.0, 2.35, 7.064]]}}, {"contact_thickness": "2 layers", "contact_strains": [-0.0163, -0.0163], "area_A2": 172.2, "weight": 0.595, "values": {"electron_barrier_eV": 1.305, "hole_barrier_eV": 0.164, "work_function_of_slab_underside_eV": 4.838, "vacuum_level_change_on_adding_sheet_eV": -0.088, "rigid_work_of_separation_J_per_m2": 0.227, "spacing_between_outer_planes_A": 3.653}, "largest_force_eV_per_A": 0.006, "structure_from_learned_potential": {"cell_A": [[0.0, 14.101, 0.0], [-12.212, -7.051, 0.0], [0.0, 0.0, 29.977]], "symbols": ["Sb", "Sb", "Sb", "Sb", "Sb", "Sb", "Sb", "Sb", "Sb", "Sb", "Sb", "Sb", "Sb", "Sb", "Sb", "Sb", "Sb", "Sb", "Sb", "Sb", "Sb", "Sb", "Sb", "Sb", "Te", "Te", "Te", "Te", "Te", "Te", "Te", "Te", "Te", "Te", "Te", "Te", "Te", "Hf", "Hf", "Hf", "Hf", "Hf", "Hf", "Hf", "Hf", "Hf", "Hf", "Hf", "Hf", "Hf", "Te", "Te", "Te", "Te", "Te", "Te", "Te", "Te", "Te", "Te", "Te", "Te", "Te", "Te", "Te", "Te", "Te", "Te", "Te", "Te", "Te", "Te", "Te", "Te", "Te", "Te", "Hf", "Hf", "Hf", "Hf", "Hf", "Hf", "Hf", "Hf", "Hf", "Hf", "Hf", "Hf", "Hf", "Te", "Te", "Te", "Te", "Te", "Te", "Te", "Te", "Te", "Te", "Te", "Te", "Te"], "positions_A": [[-16.889, 4.844, 21.161], [-14.812, 6.019, 22.765], [-12.797, 4.856, 21.086], [-10.782, 6.027, 22.76], [-14.83, 8.434, 21.212], [-12.762, 9.563, 22.851], [-16.862, 11.913, 21.39], [-14.801, 13.126, 22.977], [-10.758, 8.409, 21.151], [-8.76, 9.572, 22.849], [-12.819, 11.955, 21.258], [-10.733, 13.109, 22.853], [-14.876, 15.409, 21.235], [-12.786, 16.639, 22.776], [-6.71, 8.353, 21.257], [-4.675, 9.589, 22.869], [-8.728, 11.91, 21.182], [-6.685, 13.052, 22.848], [-10.738, 15.426, 21.164], [-8.731, 16.585, 22.857], [-6.646, 15.433, 21.249], [-4.629, 16.562, 22.959], [-8.678, 18.936, 21.212], [-6.742, 20.14, 22.96], [-0.005, 0.006, 17.571], [-0.947, 3.782, 17.55], [-3.773, 1.084, 17.547], [-6.568, -1.623, 17.584], [-9.379, -4.338, 17.581], [-1.858, 7.573, 17.546], [-4.69, 4.883, 17.521], [-7.513, 2.19, 17.554], [-10.327, -0.548, 17.583], [-2.807, 11.374, 17.57], [-5.606, 8.673, 17.548], [-8.434, 5.989, 17.546], [-11.253, 3.263, 17.572], [-1.571, 1.612, 15.778], [-2.492, 5.408, 15.757], [-5.324, 2.706, 15.76], [-8.135, -0.006, 15.8], [-10.95, -2.722, 15.797], [-3.421, 9.204, 15.774], [-6.248, 6.51, 15.756], [-9.072, 3.806, 15.779], [-11.877, 1.075, 15.79], [-4.382, -1.103, 15.791], [-7.19, -3.801, 15.796], [-10.016, 7.598, 15.789], [-0.617, 11.924, 15.795], [-2.189, -0.558, 14.013], [-3.124, 3.24, 13.988], [-5.952, 0.525, 14.01], [-8.759, -2.172, 14.024], [-11.579, -4.881, 14.014], [-4.053, 7.051, 13.986], [-6.89, 4.339, 13.988], [-9.694, 1.623, 14.016], [-0.287, 5.961, 14.007], [-5.003, 10.841, 14.013], [-7.828, 8.148, 14.006], [-10.646, 5.43, 14.013], [-1.23, 9.76, 14.012], [0.0, 0.0, 10.555], [-0.939, 3.796, 10.555], [-3.758, 1.085, 10.555], [-6.576, -1.627, 10.555], [-9.394, -4.339, 10.555], [-1.879, 7.593, 10.555], [-4.697, 4.881, 10.555], [-7.515, 2.169, 10.555], [-10.333, -0.542, 10.555], [-2.818, 11.389, 10.555], [-5.636, 8.678, 10.555], [-8.454, 5.966, 10.555], [-11.272, 3.254, 10.555], [-1.566, 1.627, 8.779], [-2.505, 5.424, 8.779], [-5.323, 2.712, 8.779], [-8.141, 0.0, 8.779], [-10.959, -2.712, 8.779], [-3.444, 9.22, 8.779], [-6.262, 6.508, 8.779], [-9.081, 3.796, 8.779], [-11.899, 1.085, 8.779], [-4.384, -1.085, 8.779], [-7.202, -3.796, 8.779], [-10.02, 7.593, 8.779], [-0.626, 11.932, 8.779], [-2.192, -0.542, 7.0], [-3.131, 3.254, 7.0], [-5.949, 0.542, 7.0], [-8.768, -2.169, 7.0], [-11.586, -4.881, 7.0], [-4.071, 7.05, 7.0], [-6.889, 4.339, 7.0], [-9.707, 1.627, 7.0], [-0.313, 5.966, 7.0], [-5.01, 10.847, 7.0], [-7.828, 8.135, 7.0], [-10.646, 5.424, 7.0], [-1.252, 9.762, 7.0]]}, "structure_after_dft": {"cell_A": [[0.0, 14.101, 0.0], [-12.212, -7.051, 0.0], [0.0, 0.0, 29.977]], "symbols": ["Sb", "Sb", "Sb", "Sb", "Sb", "Sb", "Sb", "Sb", "Sb", "Sb", "Sb", "Sb", "Sb", "Sb", "Sb", "Sb", "Sb", "Sb", "Sb", "Sb", "Sb", "Sb", "Sb", "Sb", "Te", "Te", "Te", "Te", "Te", "Te", "Te", "Te", "Te", "Te", "Te", "Te", "Te", "Hf", "Hf", "Hf", "Hf", "Hf", "Hf", "Hf", "Hf", "Hf", "Hf", "Hf", "Hf", "Hf", "Te", "Te", "Te", "Te", "Te", "Te", "Te", "Te", "Te", "Te", "Te", "Te", "Te", "Te", "Te", "Te", "Te", "Te", "Te", "Te", "Te", "Te", "Te", "Te", "Te", "Te", "Hf", "Hf", "Hf", "Hf", "Hf", "Hf", "Hf", "Hf", "Hf", "Hf", "Hf", "Hf", "Hf", "Te", "Te", "Te", "Te", "Te", "Te", "Te", "Te", "Te", "Te", "Te", "Te", "Te"], "positions_A": [[-16.892, 4.828, 21.071], [-14.819, 5.998, 22.661], [-12.801, 4.854, 20.99], [-10.802, 6.03, 22.66], [-14.836, 8.438, 21.171], [-12.759, 9.562, 22.774], [-16.868, 11.908, 21.359], [-14.8, 13.124, 22.911], [-10.775, 8.41, 21.07], [-8.773, 9.582, 22.732], [-12.831, 11.951, 21.202], [-10.721, 13.107, 22.733], [-14.885, 15.401, 21.186], [-12.778, 16.642, 22.668], [-6.715, 8.333, 21.202], [-4.688, 9.59, 22.782], [-8.732, 11.907, 21.067], [-6.696, 13.034, 22.728], [-10.735, 15.429, 21.072], [-8.739, 16.567, 22.772], [-6.642, 15.435, 21.19], [-4.638, 16.552, 22.898], [-8.676, 18.929, 21.173], [-6.75, 20.137, 22.905], [-0.004, -0.004, 17.495], [-0.946, 3.773, 17.489], [-3.774, 1.08, 17.481], [-6.572, -1.622, 17.516], [-9.383, -4.343, 17.514], [-1.862, 7.576, 17.479], [-4.694, 4.881, 17.467], [-7.525, 2.188, 17.491], [-10.334, -0.55, 17.515], [-2.807, 11.382, 17.495], [-5.608, 8.678, 17.488], [-8.444, 5.984, 17.48], [-11.267, 3.259, 17.496], [-1.576, 1.615, 15.712], [-2.496, 5.411, 15.708], [-5.332, 2.711, 15.71], [-8.142, 0.001, 15.738], [-10.956, -2.72, 15.736], [-3.424, 9.212, 15.712], [-6.252, 6.518, 15.708], [-9.079, 3.812, 15.712], [-11.882, 1.08, 15.721], [-4.388, -1.095, 15.722], [-7.192, -3.794, 15.737], [-10.02, 7.603, 15.72], [-0.622, 11.93, 15.712], [-2.197, -0.553, 13.944], [-3.134, 3.244, 13.937], [-5.959, 0.533, 13.951], [-8.764, -2.17, 13.966], [-11.585, -4.88, 13.951], [-4.057, 7.049, 13.936], [-6.89, 4.346, 13.936], [-9.698, 1.626, 13.952], [-0.296, 5.957, 13.95], [-5.007, 10.842, 13.951], [-7.825, 8.15, 13.949], [-10.645, 5.434, 13.943], [-1.236, 9.757, 13.943], [0.0, 0.0, 10.66], [-0.939, 3.796, 10.66], [-3.758, 1.085, 10.66], [-6.576, -1.627, 10.66], [-9.394, -4.339, 10.66], [-1.879, 7.593, 10.66], [-4.697, 4.881, 10.66], [-7.515, 2.169, 10.66], [-10.333, -0.542, 10.66], [-2.818, 11.389, 10.66], [-5.636, 8.678, 10.66], [-8.454, 5.966, 10.66], [-11.272, 3.254, 10.66], [-1.566, 1.627, 8.891], [-2.505, 5.424, 8.891], [-5.323, 2.712, 8.891], [-8.141, 0.0, 8.891], [-10.959, -2.712, 8.891], [-3.444, 9.22, 8.891], [-6.262, 6.508, 8.891], [-9.081, 3.796, 8.891], [-11.899, 1.085, 8.891], [-4.384, -1.085, 8.891], [-7.202, -3.796, 8.891], [-10.02, 7.593, 8.891], [-0.626, 11.932, 8.891], [-2.192, -0.542, 7.115], [-3.131, 3.254, 7.115], [-5.949, 0.542, 7.115], [-8.768, -2.169, 7.115], [-11.586, -4.881, 7.115], [-4.071, 7.05, 7.115], [-6.889, 4.339, 7.115], [-9.707, 1.627, 7.115], [-0.313, 5.966, 7.115], [-5.01, 10.847, 7.115], [-7.828, 8.135, 7.115], [-10.646, 5.424, 7.115], [-1.252, 9.762, 7.115]]}}], "run_times": ["starting structure from the learned potential PET-MAD, 2 runs (8 to 102 atoms): 14 to 23 s each on 16 vCPUs (Intel Xeon).", "r²SCAN+rVV10 relaxation in our DFT code (8 atoms): 29 s on 16 vCPUs (AMD EPYC).", "r²SCAN+rVV10 single point in our DFT code (8 atoms): 67 s on 16 vCPUs (Intel Xeon).", "r²SCAN+rVV10 single points on the whole and its two parts in our DFT code (8 atoms): 23 s on 16 vCPUs (Intel Xeon).", "r²SCAN+rVV10 relaxation in our DFT code (102 atoms): 926 s on 60 vCPUs (AMD EPYC).", "r²SCAN+rVV10 single point in our DFT code (102 atoms): 291 s on 60 vCPUs (AMD EPYC).", "r²SCAN+rVV10 single points on the whole and its two parts in our DFT code (102 atoms): 182 s on 60 vCPUs (AMD EPYC)."]}